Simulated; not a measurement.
{"property": "core-level binding energies and their shifts (XPS)", "surface": "bare α-Al₂O₃(0001)", "species": "SF6 (sulfur hexafluoride), adsorbed whole. 1 of its F is bonded to 1 Al of the surface.", "structure_from": "r²SCAN+rVV10 in our DFT code relaxed it, after a search with a learned potential. It's the lowest structure found in which the adsorbate stays whole, and its reactions, which may lead lower, weren't searched for. In that functional it lies at -0.47 eV from the clean slab and the free adsorbate.", "series": ["Core levels after adsorption of fluorinating gases on bare α-Al₂O₃(0001), changing the gas", "Core levels after adsorption of the compounds MF6 on bare α-Al₂O₃(0001), changing the central atom M", "Core levels after adsorption of SF6 on bare oxides, changing the oxide", "Core levels after adsorption of SF6 on α-Al₂O₃(0001), changing how the surface is ended"], "slab": "The slab was cut from the bulk crystal, with 4 Al–O₃–Al layers, of which the lowest is held. Its back is bare and relaxed. Here its cell has 56 Al, 84 O, S and 6 F in all, on 1.37 nm², which makes 0.73 of the added species per nm².", "definition": "A binding energy is the energy that takes one electron out of that atom's core shell, with the other electrons relaxed and the nuclei held, as in the main line of an X-ray photoelectron spectrum (XPS). It counts from the clean face's vacuum level, with the substrate's own lines held where they are on the clean face, as spectra are aligned in practice. A measured spectrum counts from the sample's Fermi level, and so lies several eV lower, so it's the distances between the lines here, the substrate's included, that compare with one. A shift is this line less the other, so that a positive one is a higher binding energy. Its initial-state part is the change in the depth of the shell's Kohn–Sham level without a hole, and its final-state part is the rest, which is negative where the hole is better screened. Satellites, multiplets and vibrations are left out.", "method": "Plane-wave PAW DFT in VASP 6.6.1, in r²SCAN, HSE06 and PBEsol, all on that one structure, with a cutoff of 450 eV, real-space projectors, Gaussian smearing of 0.05 eV, the Γ point, and the Coulomb kernel cut off across the vacuum. The PAW files are Al_GW, O, S_GW and F. Each energy is the difference of two self-consistent total energies, with and without the hole (ΔSCF). The hole is spherical and has no spin, and the rest of the core is frozen. The runs have no spin. The electron leaves the slab. Our own classical correction turns the thin slab, with a hole in every cell, into a thick solid with one hole. It treats the hole as a charge in a layered dielectric (after Komsa and Pasquarello, Phys. Rev. Lett. 110, 095505, 2013), whose permittivity is the slab's own answer to a field in r²SCAN. With a hole the bands' fillings are held, with few or no empty bands, so VASP's warnings of too few bands and of their order are expected. The energy is minimised until a step gains under 3 meV, or for at most 16 steps (twice, if those still gain over 30), in PBEsol from the ground state's orbitals, and then in each other functional from the last one's. That aims at the state which grows out of the ground state, though where the hole pulls an empty level down, electrons can drift into it. Charges are Bader's, from critic2, and count the hole's own. They're only a rough guide to a shift, since a hole makes its atom's basin swell, and the border between two atoms of one element moves easily. So a species' gain of Bader electrons overstates what the hole draws from the slab, most of all where its atom is bonded to the surface. A bond here is a distance within about 0.4 Å of the sum of two covalent radii.", "scale": "The calculation gives only differences, so each functional is made to match one measured line of each element, which no shift depends on: F 1s at 694.31 eV in HF gas (as given by Beach, 1985); S 2p3/2 at 170.2 eV in H2S gas (as given by Jolly, 1980); Al 2p3/2 at 72.7 eV from the Fermi level in aluminium (as given by Preobrajenski et al., 2021), with HSE06 made to match r²SCAN on AlCl3 gas instead; O 1s at 539.9 eV in H2O gas (as given by Ozaki et al., 2016). ", "known_errors": "Our lab check was on OH, water and small molecules on oxides, half of them on TiO₂. r²SCAN missed 14 measured shifts between two lines of one element in one sample by 0.30 eV on average, or 11% of their mean size (HSE06 by 0.31 eV and PBEsol by 0.29 eV), and by 1.1 at most, and had the right sign in 14 of the 14 of 0.2 eV or more. It missed 4 distances between lines of unlike elements by 0.34 eV on average, or 0.16% (HSE06 by 0.26 eV and PBEsol by 0.53 eV), and by 0.5 at most. That met our own marks. It had no case like this one, with such a species on this sort of substrate, so these values' errors may be larger. The scale of Al is set in a metallic crystal, and carries over to other materials less well. On such scales r²SCAN's binding energies of gases were off from measurements by -0.1 to +0.1 eV for Sn, -1.2 to -0.3 eV for Ti, -1.1 to -0.3 eV for Cr, +0.3 to +0.4 eV for Fe and +0.2 to +0.9 eV for Co (at most 0.3%), and no other element was tested. A distance between such a line and another element's has that error too, and shifts between like compounds should be surer. On the molecules by which we chose the PAW files, r²SCAN's shifts differed on average from those of all-electron PySCF, whose whole core relaxes, by 0.03 eV for F (3%; 8 molecules; 0.01 eV in the final-state part alone), 0.29 eV for S (6%; 6 molecules; 0.05 eV in the final-state part alone), 0.15 eV for Al (6%; 6 molecules; 0.09 eV in the final-state part alone) and 0.03 eV for O (2%; 8 molecules; 0.05 eV in the final-state part alone). In tests on a few insulators and semiconductors, a line moved by 0.03 eV on average and 0.16 at most with the holes twice as far apart, at the same coverage (21 holes, in PBEsol); by 0.03 eV on average and 0.10 at most with a thicker slab (9 holes, in PBEsol); by 0.01 eV on average and 0.08 at most with a finer k-mesh (15 holes, in PBEsol); by 0.03 eV on average and 0.13 at most with a cutoff of 600 eV and exact projectors (9 holes, in r²SCAN). Between our thin slabs of one compound, the distance of the substrate's own lines from each other varies by up to about 0.4 eV (0.7 in SrTiO₃). No shift of a surface species from a free molecule was checked against measurements, and such a one also has the error of the face's vacuum level. The lines are for this coverage, and include the field of the species in the other cells. In three PBEsol tests outside metals, a quarter of the coverage moved a line by 0.14 to 0.37 eV, or 14 to 27% of the species' change to the vacuum level. A line also depends on its structure: bonds 0.02 Å shorter moved one molecule's Hf 4f by 0.22 eV.", "substrate": {"about": "Its own lines are of a hole on one atom near the clean slab's middle, which is only 3 Å under its outermost atoms, moved by their initial-state shifts to the mean of that element's atoms there.", "binding_energy_eV": {"Al 2p3/2": {"r²SCAN": 78.69, "HSE06": 78.57, "PBEsol": 78.47}, "O 1s": {"r²SCAN": 535.34, "HSE06": 535.24, "PBEsol": 535.46}}, "electronic_permittivity_in_the_slab's_middle_in_r²SCAN": 3.2, "change_of_the_vacuum_level_from_the_clean_face's_in_r²SCAN_eV": -0.45}, "lines": [{"line": "F 1s", "atom": "F1", "which_is": "F in SF6, bonded to S, and to Al of the surface", "atoms_like_it_with_itself": 1, "bond_lengths_ang": {"S": [1.67], "surface Al": [2.03]}, "height_over_the_clean_face's_outermost_heavy_atom_ang": 2.2, "rerun": "So r²SCAN and HSE06 were run again from r²SCAN's own ground state, which stops sooner, with less of that transfer, and those are the values here. Where a transfer is real, the first value may be the better one. PBEsol's correction for the images takes the new dipole too. At first r²SCAN gave 694.08 eV.", "doubt": "Its energy was slow to settle, probably as electrons drifted into a level that the hole pulls down. So every functional's value may include some or all of that transfer, and a measured line may be split, or lie higher. ", "binding_energy_eV": {"r²SCAN": 694.52, "HSE06": 694.48, "PBEsol": 694.29}, "shifts": [{"from": "free SF6's F bonded to S", "eV": {"r²SCAN": -0.36, "HSE06": -0.41, "PBEsol": -0.51}, "initial-state_part_in_r²SCAN_eV": 1.17, "final-state_part_in_r²SCAN_eV": -1.53}], "in_r²SCAN": {"bader_charge_without_and_with_the_hole_e": [-0.7, 0.0], "species'_gain_of_bader_electrons_with_the_hole": 0.16, "correction_for_the_hole's_images_already_included_eV": 2.52}}, {"line": "S 2p3/2", "atom": "S2", "which_is": "S in SF6, bonded to 6 F", "atoms_like_it_with_itself": 1, "bond_lengths_ang": {"F": [1.55, 1.56, 1.56, 1.57, 1.57, 1.67]}, "height_over_the_clean_face's_outermost_heavy_atom_ang": 3.4, "binding_energy_eV": {"r²SCAN": null, "HSE06": null, "PBEsol": null}}, {"line": "F 1s", "atom": "F3", "which_is": "F in SF6, bonded to S", "atoms_like_it_with_itself": 5, "bond_lengths_ang": {"S": [1.57]}, "height_over_the_clean_face's_outermost_heavy_atom_ang": 4.1, "binding_energy_eV": {"r²SCAN": null, "HSE06": null, "PBEsol": null}, "in_r²SCAN": {"range_of_the_like_atoms'_initial-state_shifts_from_this_one_eV": [-0.02, 0.12]}}, {"line": "Al 2p3/2", "atom": "Al4", "which_is": "surface Al bonded to 3 O, and to F of the species", "atoms_like_it_with_itself": 1, "bond_lengths_ang": {"O": [1.7, 1.7, 1.7], "species F": [2.03]}, "height_over_the_clean_face's_outermost_heavy_atom_ang": 0.2, "binding_energy_eV": {"r²SCAN": 79.05, "HSE06": 79.01, "PBEsol": 78.91}, "shifts": [{"from": "the substrate's own line", "eV": {"r²SCAN": 0.36, "HSE06": 0.44, "PBEsol": 0.44}, "initial-state_part_in_r²SCAN_eV": -0.11, "final-state_part_in_r²SCAN_eV": 0.47}], "in_r²SCAN": {"bader_charge_without_and_with_the_hole_e": [2.48, 2.96], "correction_for_the_hole's_images_already_included_eV": 2.21}}], "agreement_of_the_functionals": {"shifts_whose_sign_they_agree_on": 2, "shifts_whose_sign_they_disagree_on": 0, "their_mean_span": "0.12 eV, or 32% of the shifts' mean size"}, "clean_face's_top_atoms'_binding_energies_in_r²SCAN_eV": ["Al bonded to 3 O, 0.0 Å deep: 79.04", "Al bonded to 6 O, 1.0 Å deep: 78.19", "Al bonded to 6 O, 1.3 Å deep: 78.65"], "structure": {"about": "In Å, with z along the outward normal. The atoms with lines are numbered, and the rest of the species and the slab's nearest atoms follow.", "cell_ang": [[12.576, 0.0, 0.0], [-6.288, 10.891, 0.0], [0.0, 0.0, 22.0]], "atoms": ["F1 0.00 0.00 0.00", "S2 -0.91 -0.78 1.16", "F3 0.43 -1.09 1.90", "Al4 0.04 0.03 -2.03", "F -2.19 -0.42 0.35", "F -0.76 -2.10 0.34", "F -1.00 0.58 1.91", "F -1.75 -1.50 2.26", "O 1.60 -0.56 -2.36", "O -0.23 1.67 -2.36", "O -1.25 -1.03 -2.37", "O -1.48 0.66 -4.51", "O 0.25 -1.60 -4.51", "O 1.34 1.03 -4.51", "Al -0.85 -2.55 -3.22", "Al -1.75 2.09 -3.22", "Al 2.72 0.54 -3.22", "O -2.87 0.99 -2.35", "O 0.66 -2.98 -2.35", "O 2.33 2.07 -2.35", "Al 1.83 -2.04 -3.50", "Al 0.93 2.61 -3.50", "Al -2.64 -0.49 -3.50", "O -3.83 -1.42 -2.35", "Al 0.04 0.03 -5.38", "O -1.97 -3.67 -2.35"]}, "run_times": ["the ground state of a slab in VASP, in PBEsol and then r²SCAN and then HSE06, with its answer to a field (147 atoms): 1,712 s on 16 vCPUs (AMD EPYC).", "a core hole of a slab in VASP, in PBEsol and then r²SCAN and then HSE06, 4 runs (147 atoms): 1,506 to 2,264 s each on 16 vCPUs (AMD EPYC).", "a core hole of a slab in VASP, in r²SCAN and then HSE06 (147 atoms): 1,695 s on 16 vCPUs (Intel Xeon)."]}